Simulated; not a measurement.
{"formula": "Ba2LaSbO6", "space_group": "R-3", "property": "Seebeck coefficient against doping and temperature", "of": {"carriers": "holes"}, "method": {"name": "Boltzmann equation at a constant relaxation time, on r²SCAN's bands with spin–orbit coupling", "program": "The DFT code and BoltzTraP2 26.3.1"}, "notes": ["BoltzTraP2 interpolated the bands from 323 k-points that symmetry leaves distinct, and misses further points near the edges by about 1 meV.", "Each mass is that of one parabolic band with as many holes and the same conductivity or Seebeck coefficient.", "The values without an axis are for grains of all orientations side by side.", "While one sign of carrier conducts, the coefficient depends on how the relaxation time changes with energy, and not on its length. The second set of values has scattering in proportion to the density of states, which in doped crystals missed measurements by more, nearly always falling short, and sometimes had the wrong sign.", "Doping only moves the Fermi level in the static crystal's bands, which is crude at 10²¹ per cm³. Phonon drag and polarons are left out, and whether the crystal can be so doped or so heated isn't calculated.", "The remaining notes are on the crystal's structure and ground state.", "The gap in r²SCAN is typically 20 to 30% too narrow, by our tests."], "caution": "Some of these results are doubtful; see the notes after them.", "structure": {"cell": {"a": 6.14, "c": 14.852}, "sites": [["Ba", "6c", 0, 0, 0.2517], ["La", "3a", 0, 0, 0], ["Sb", "3b", 0, 0, 0.5], ["O", "18f", 0.031, 0.4669, 0.2441]], "relaxed_in": "r²SCAN", "starting_structure": "a calculated one from the Materials Project"}, "values": {"net_doping_per_cm3": [1e+18, 1e+19, 1e+20, 1e+21], "seebeck_coefficient_microvolt_per_K": {"300 K": [797, 599, 400, 199], "600 K": [843, 645, 446, 247], "900 K": [884, 686, 487, 290]}, "seebeck_coefficient_with_scattering_by_density_of_states_microvolt_per_K": {"300 K": [772, 574, 376, 176], "600 K": [827, 629, 431, 233], "900 K": [880, 681, 483, 287]}, "seebeck_coefficient_by_axis_microvolt_per_K": {"a": {"300 K": [798, 600, 401, 200], "600 K": [842, 644, 445, 246], "900 K": [881, 683, 485, 287]}, "c": {"300 K": [795, 597, 398, 197], "600 K": [846, 648, 449, 251], "900 K": [889, 691, 493, 296]}}, "conductivity_over_relaxation_time_1e18_per_ohm_m_s": {"300 K": [0.0059, 0.059, 0.59, 5.9], "600 K": [0.0046, 0.046, 0.46, 4.5], "900 K": [0.0038, 0.038, 0.38, 3.7]}, "conductivity_over_relaxation_time_by_axis_1e18_per_ohm_m_s": {"a": {"300 K": [0.0058, 0.058, 0.58, 5.9], "600 K": [0.0046, 0.046, 0.46, 4.5], "900 K": [0.0038, 0.038, 0.38, 3.7]}, "c": {"300 K": [0.0059, 0.059, 0.59, 5.9], "600 K": [0.0047, 0.047, 0.47, 4.5], "900 K": [0.0039, 0.039, 0.39, 3.8]}}, "fermi_level_below_the_valence_band_top_eV": {"300 K": [-0.18, -0.12, -0.06, 0.0], "600 K": [-0.41, -0.29, -0.17, -0.05], "900 K": [-0.66, -0.48, -0.3, -0.12]}, "conductivity_mass_in_electron_masses": {"300 K": [4.8, 4.8, 4.8, 4.8], "600 K": [6.1, 6.1, 6.1, 6.3], "900 K": [7.3, 7.3, 7.4, 7.6]}, "seebeck_mass_in_electron_masses": {"300 K": [10, 10, 10, 9.6], "600 K": [7.5, 7.5, 7.5, 7.2], "900 K": [6.9, 6.9, 6.9, 6.7]}, "highest_power_factor_over_relaxation_time_1e10_W_per_m_K2_s": {"300 K": 23, "600 K": 27, "900 K": 31}, "doping_at_that_power_factor_per_cm3": {"300 K": 1e+21, "600 K": 1e+21, "900 K": 1e+21}, "seebeck_coefficient_at_that_power_factor_microvolt_per_K": {"300 K": 199, "600 K": 247, "900 K": 290}, "gap_of_these_bands_eV": 4.92}, "ground_state": {"method": "r²SCAN", "program": "dft", "energy_above_hull_meV_per_atom": 0, "magnetic_order": "none"}, "notes_on_the_results": {"notes": ["The bands have a gap of 4.92 eV, against a gap of 4.91 eV without spin–orbit coupling. r²SCAN puts empty f bands too low and filled ones too high, so these results would be unreliable if the narrow f bands of La lay near a band edge, which this calculation doesn't tell.", "Within 0.3 eV of their top, the valence bands have maxima at the zone-boundary point k = (0, 0.5, 1) (3 valleys), at Γ (one valley, shared by 2 bands, 0.13 eV lower) and at a point near k = (0.29, 0.38, 0.42) (6 valleys, 0.18 eV lower). Here k is in the reciprocal axes of the conventional cell. Valleys with a barrier of under 15 meV between them count as one.", "The highest power factor is sought among the dopings of 10¹⁷ to 10²¹ per cm³ that give the coefficient the carriers' own sign, and leave the Fermi level within 0.5 eV of the gap. At 300, 600 and 900 K it is still rising at one of those limits."], "on_the_method": {"known_error": "In our only tests with gaps over 1 eV in r²SCAN, on three oxides and TiCoSb, whose gaps reach 2.2 eV, it fell short of all 14 measured coefficients, typically by a third."}}, "run_times": {"this_property": ["r²SCAN+SOC single point with band energies, 3 runs (10 atoms, 4×4×4 k-mesh): from 14 s (bands at 40 k-points) to 36 s (bands at 172 k-points) on 16 vCPUs (AMD EPYC), summing to 72 s.", "BoltzTraP2, band interpolation and Boltzmann transport (10 atoms, 18 bands, 323 irreducible k-points): 9 s on 4 vCPUs (AMD EPYC).", "BoltzTraP2, band interpolation and search for valleys (10 atoms, 18 bands, 323 irreducible k-points): 3 s on 4 vCPUs (AMD EPYC).", "Together these used 20 vCPU-minutes."]}}